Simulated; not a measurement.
{"formula": "CoVSe3", "space_group": "Ama2", "property": "effective masses", "method": {"name": "r²SCAN+rVV10 without spin–orbit coupling or phonons, as the bare bands' conductivity masses, averaged over each edge's carriers at 300 K", "program": "The DFT code and BoltzTraP2 26.3.1"}, "notes": ["The layers lie in the ac plane.", "A carrier's mass is the harmonic mean over directions.", "The distance to the next band is the least at one k-point, among the states within 0.1 eV of the edge.", "The moments are held in their order, which a real crystal may have lost at 300 K. Another order, even of nearly the same energy, can halve or double a heavy mass.", "Values are capped at 50 mₑ. A heavier mass is only rough, and the interpolation's noise can make it far too light.", "The remaining notes are on the crystal's structure and ground state.", "r²SCAN's large moments can open a gap in a chalcogenide or pnictide of Fe, Co or Ni that is really a metal, as FeSe is, though a real gap may also be over twice as wide.", "r²SCAN+rVV10 can choose the wrong magnetic order, or give one to a crystal that really has none."], "caution": "Some of these results are doubtful; see the notes after them.", "values": {"electron_mass_mₑ": 3.1, "electron_masses_by_direction_mₑ": {"along c": 2.0, "along a": 2.1, "along b": "over 50"}, "electron_mass_within_layers_mₑ": 2.1, "electron_density_of_states_mass_mₑ": 5.0, "effective_density_of_conduction_states_at_300_K_per_cm3": 2.8e+20, "distance_to_the_next_conduction_band_of_its_spin_eV": 0.0, "hole_mass_mₑ": 2.8, "hole_masses_by_direction_mₑ": {"along b": 2.1, "along a": 2.5, "along c": 5.2}, "hole_mass_within_layers_mₑ": 3.3, "hole_density_of_states_mass_mₑ": 4.1, "effective_density_of_valence_states_at_300_K_per_cm3": 2.1e+20, "distance_to_the_next_valence_band_of_its_spin_eV": 0.04}, "structure": {"cell": {"a": 3.577, "b": 21.245, "c": 5.803}, "sites": [["Co", "4b", 0.25, 0.1323, 0], ["V", "4b", 0.25, 0.3299, 0.1521], ["Se", "4b", 0.25, 0.1255, 0.3941], ["Se", "4b", 0.25, 0.2334, 0.845], ["Se", "4b", 0.25, 0.4268, 0.3669]], "relaxed_in": "r²SCAN+rVV10", "starting_structure": "a calculated one from the Alexandria database"}, "ground_state": {"method": "r²SCAN+rVV10", "program": "dft", "energy_above_hull_meV_per_atom": 148, "magnetic_order": "antiferromagnetic"}, "notes_on_the_results": {"notes": ["Electrons: 2.02 mₑ along c, 2.10 along a and 87 along b, with a harmonic mean of 3.05. Within the layers the mass runs from 2.02 mₑ along c to 2.10 along a, with a harmonic mean of 2.06. Their density-of-states mass, with all bands and valleys, is 4.96 mₑ. At the edge's own wavevector, the next band of its spin lies 0.02 eV higher. Among the states within 0.1 eV of the edge, that vertical distance falls to zero.", "HSE06 puts a band edge in another valley, so the masses may differ from these.", "The gap of these bands, 0.18 eV, is well under HSE06's, 0.96, but HSE06 can overstate the gaps of such compounds, so either may be the nearer.", "The real crystal may be a metal, without these band edges.", "The magnetic cell is twice as large as the crystal's primitive cell. That folds the bands, so the next band can be the same one, brought from another wavevector.", "The remaining notes are on the crystal's structure and ground state.", "In its magnetic order, a distortion strains the crystal by up to 0.6% and shifts atoms by up to 0.04 Å, which is averaged out in the structure that is given."], "on_the_method": {"known_error": "We have no test on magnets or on bands as narrow as its electrons', whose masses depend strongly on the functional, and whose real carriers often hop as small polarons."}}, "run_times": {"this_property": ["r²SCAN+rVV10 single point with band energies, 6 runs (20 atoms, 216 k-points, spin-polarised): from 46 s (bands at 1 k-point) to 10 min (bands at 320 k-points) on 16 vCPUs, summing to 31 min.", "BoltzTraP2, band interpolation and Boltzmann transport (20 atoms, 16 bands, 534 irreducible k-points): 9 s on 4 vCPUs (AMD EPYC).", "Together these used 8.3 vCPU-hours."]}}